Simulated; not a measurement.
{"material": "amorphous Zr₆₇Si₃₃ oxynitride with 22% N", "nominal_atomic_percent": {"N": 14.15, "O": 50.16, "Si": 11.78, "Zr": 23.91}, "how_its_cells_were_made": "The learned potential PET-MAD-S 1.6 cooled 6 melts of about 99 atoms (starting temperature 3700 to 4300 K) at 82 to 95 K/ps, with its pressure corrected to DFT's, to 45% of their starting temperature, and then to 300 K in a few ps. VASP, in r²SCAN+rVV10 without spin, then relaxed each glass's atoms and volume at 0 K. Springs kept the hot anions from pairing. So fast a quench leaves more disorder than a real glass has, and the composition may really crystallise or unmix.", "cell": "Number 1 of 6. One cell's values scatter about the glass's.", "atoms_in_the_cell": {"N": 14, "O": 51, "Si": 12, "Zr": 24}, "structure": {"method": "A learned potential's quench, last relaxed in r²SCAN+rVV10 by our DFT code.", "cubic_cell_side_angstrom": 10.866, "positions_angstrom": {"N": [[10.37, 2.92, 5.47], [10.6, 8.97, 0.53], [1.36, 3.78, 0.27], [8.25, 9.78, 6.24], [4.62, 5.58, 4.19], [3.42, 2.33, 0.22], [5.4, 3.09, 8.03], [1.95, 0.15, 1.51], [8.87, 6.04, 4.66], [7.61, 1.08, 4.64], [4.26, 8.35, 7.24], [1.31, 4.78, 2.94], [4.25, 7.02, 9.5], [9.08, 3.68, 0.22]], "O": [[3.16, 6.4, 1.37], [4.41, 4.83, 10.77], [8.19, 6.53, 10.71], [10.27, 10.61, 3.44], [2.88, 2.51, 3.18], [2.46, 8.82, 0.22], [6.59, 3.6, 4.1], [3.88, 9.23, 2.5], [6.47, 7.5, 3.51], [8.3, 10.35, 8.99], [6.02, 9.05, 9.19], [1.63, 9.66, 6.17], [0.51, 2.1, 2.89], [10.38, 6.0, 1.58], [6.68, 2.82, 0.25], [9.13, 3.39, 2.98], [6.64, 0.56, 10.39], [0.88, 6.49, 9.84], [8.07, 1.14, 2.07], [3.03, 4.1, 5.51], [0.57, 5.46, 5.38], [1.85, 9.58, 8.79], [9.08, 7.99, 2.68], [5.02, 3.38, 2.13], [8.21, 3.16, 8.6], [1.08, 1.43, 9.67], [2.34, 5.62, 7.7], [4.3, 10.44, 0.12], [10.38, 9.69, 7.91], [0.77, 7.51, 7.38], [6.89, 5.3, 8.73], [5.49, 7.18, 1.1], [2.09, 0.3, 4.19], [10.38, 5.26, 8.06], [5.53, 0.83, 2.66], [7.54, 9.77, 3.15], [6.8, 7.22, 5.98], [7.62, 9.21, 0.49], [4.14, 0.32, 7.63], [7.52, 4.37, 6.42], [2.61, 3.31, 8.71], [4.67, 1.87, 5.66], [4.92, 5.68, 7.08], [1.16, 7.89, 2.87], [10.35, 8.25, 4.93], [3.32, 7.96, 4.74], [8.25, 7.85, 8.14], [6.64, 0.96, 7.19], [5.75, 10.13, 5.34], [7.3, 5.43, 2.36], [9.8, 0.59, 0.21]], "Si": [[2.07, 2.63, 10.08], [7.0, 0.45, 3.18], [7.08, 0.08, 5.9], [0.95, 9.1, 7.52], [6.89, 3.86, 7.85], [1.9, 1.18, 2.85], [5.11, 1.6, 7.21], [4.36, 6.45, 0.18], [3.22, 9.9, 1.23], [7.1, 9.93, 10.0], [0.91, 6.17, 8.27], [8.78, 9.33, 7.77]], "Zr": [[9.51, 1.74, 4.05], [9.23, 10.02, 1.7], [8.21, 8.3, 4.69], [0.92, 9.42, 4.16], [4.47, 7.35, 3.07], [6.8, 5.59, 4.59], [3.89, 9.03, 9.21], [0.9, 7.37, 0.79], [4.03, 4.65, 8.7], [5.13, 1.53, 0.73], [3.42, 6.21, 5.89], [3.05, 4.07, 1.49], [7.26, 3.53, 2.09], [10.68, 6.46, 3.65], [4.6, 3.29, 4.25], [7.55, 7.28, 1.53], [0.81, 10.51, 10.52], [3.89, 9.82, 5.98], [8.36, 1.89, 10.3], [6.18, 7.28, 7.88], [1.33, 3.62, 4.58], [9.63, 4.69, 6.12], [8.86, 5.09, 9.66], [10.72, 3.93, 1.59]]}}, "density": {"method": "The volume that VASP's r²SCAN+rVV10 gave after the learned potential's quench.", "known_error": "It was 4% from the measured density (root mean square) in 45 oxide glasses and dense films.", "g_per_cm3": 4.58}, "thermal_conductivity": {"method": "Calculated by the harmonic theory of Allen and Feldman, in r²SCAN+rVV10 without spin, by our plane-wave PAW DFT code. That relaxed the cell's atoms again at its volume, to 0.003 eV/Å, and found its force constants by perturbation theory, at 500 eV and Γ. They were interpolated to 4×4×4 wavevectors, with the long-ranged forces of the Born charges. A mode's diffusivity sums its couplings to the others by the heat flux, and we gave that sum's delta function a Gaussian's standard deviation of 1.3 meV, which is four spacings of the lower half of the modes. The modes have Bose–Einstein statistics, and the structure is frozen at every temperature. Anharmonicity, the long free paths of sound waves, any electrons' heat and a film's interfaces are left out.", "known_error": "It usually reads low, and it failed its check on films. For about 55 bulk oxide glasses at room temperature, it gave a median 0.8 of the measured value, and 0.65 to 1.1 for eight in ten. About a quarter of those were measured as diffusivities, which we multiplied by our own heat capacities. For 19 oxide and nitride films the median was 0.8 too, but that range was 0.5 to 1.6, and it predicted the changes between one laboratory's films no better than assuming none. In–Zn and In–Ga–Zn oxides read 0.45 to 0.75, and no oxide of Hf or Zr could be checked. Other temperatures are nearly unchecked, and the cold values can be much lower still, as Si₃N₄'s was at 100 K.", "at_300_k_w_per_m_k": 0.844, "along_x_y_and_z_at_300_k_w_per_m_k": [0.836, 0.856, 0.841], "by_temperature_w_per_m_k": {"100 K": 0.414, "150 K": 0.579, "200 K": 0.698, "250 K": 0.783, "300 K": 0.844, "400 K": 0.924, "500 K": 0.97, "600 K": 0.998}}, "dielectric_response": {"method": "Perturbation theory in r²SCAN+rVV10 by our DFT code, on a shifted 2×2×2 mesh, with the ions' part from the harmonic modes at Γ. One soft mode can dominate that part in a cell.", "known_error": "These weren't themselves checked against measurements. In 356 oxide cells both constants were a median 2% above those of a method in VASP, whose static constant erred by about 25% against measured oxides. That one was 1.6 to 1.8 times too high for five of nine films with much La or Zr, and only 0.4 to 0.6 of the four highest measured constants, those of Nb₂O₅, SrTa₂O₆, LaLuO₃ and a bismuth borate.", "electronic_dielectric_constant": 4.42, "static_dielectric_constant": 16.4, "mean_born_charges_e": {"N": -2.83, "O": -2.32, "Si": 3.57, "Zr": 4.79}}, "run_times": ["r²SCAN+rVV10 relaxation, perturbation theory with a field and Allen–Feldman sums in our DFT code (101 atoms): 502 s on 16 vCPUs (AMD EPYC)."]}